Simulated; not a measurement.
{"formula": "VMn2Zn", "space_group": "P4/mmm", "property": "orbital make-up of the electronic states", "method": {"name": "r²SCAN, with Löwdin's projections of the states", "program": "our DFT code", "known_error": "In our tests on 61 crystals, our DFT code and VASP agreed within 0.05 eV on a centre and 1 point on a share nine times in ten, but another choice of orbitals often changes a share by 10 to 60% of itself, and typically moves a centre by 0.1 eV, or by 0.3 for an early metal's d and 0.7 for a metal's p."}, "notes": ["Our DFT code projects the states on free atoms' orbitals, made orthogonal by Löwdin's method, and our own script averages over energy, so counts and shares are approximate.", "A shell's centre is the mean energy of the middle 80% of its filled states, over all its element's atoms, and its marks are the means around their 10% and 90% points. Its count includes its share of the bonds, so a formally empty shell has one too.", "In our tests against measurement (in arXiv:1505.05245 and arXiv:2007.11150), r²SCAN put the d states of Zn and Cd 1.6 to 3.2 eV too high.", "Energies are from the Fermi level, and states are counted down to −12 eV, or −17 for V 3d and Zn 3d. A shell may have gaps between its marks, so its centre is a mean and needn't be a level. Weight in a distant band can pull a mark far out, and the centre too.", "Densities of states are of both spins, and are converged to about 5%, except beside narrow peaks and in dips. Those at the Fermi level are averaged over about 0.1 eV, so beside a steep edge they take in its tail.", "The remaining notes are on the crystal's structure and ground state.", "r²SCAN can give a metal moments that are too large, or that the real one lacks, and can choose the wrong order.", "r²SCAN's large moments on Mn made several metals' volumes over 5% too large in our tests."], "caution": "Some of these results are doubtful; see the notes after them.", "structure": {"cell": {"a": 3.136, "c": 5.72}, "sites": [["V", "1a", 0, 0, 0], ["Mn", "2h", 0.5, 0.5, 0.2457], ["Zn", "1b", 0, 0, 0.5]], "relaxed_in": "r²SCAN", "starting_structure": "a calculated one from the Alexandria database"}, "values": {"filled_shells": {"V 3d": {"electrons_per_atom": 4.0, "centre_eV": -1.75, "lower_mark_eV": -3.5, "upper_mark_eV": -0.6}, "Mn 3d": {"electrons_per_atom": 5.7, "centre_eV": -2.89, "lower_mark_eV": -4.2, "upper_mark_eV": -1.4}, "Zn 3d": {"electrons_per_atom": 9.9, "centre_eV": -7.48, "lower_mark_eV": -7.7, "upper_mark_eV": -7.2}}, "states_at_the_fermi_level_per_eV_per_atom": 0.22, "mean_states_per_eV_per_atom_in_ranges_from_the_fermi_level": {"−1.5 to 0 eV": 0.75, "−0.3 to 0 eV": 0.29, "0 to 0.3 eV": 0.21, "0 to 1.5 eV": 0.53}, "shares_at_the_fermi_level_percent": {"Mn 3d": 38, "V 3d": 18, "the rest": 44}, "states_at_the_fermi_level_per_eV_per_atom_of_its_element": {"V 3d": 0.16, "Mn 3d": 0.17, "Zn 3d": 0.002}}, "ground_state": {"method": "r²SCAN", "program": "our DFT code", "energy_above_hull_meV_per_atom": 0, "magnetic_order": "antiferromagnetic"}, "notes_on_the_results": {"notes": ["Within 1.5 eV of the Fermi level the density of states, per eV and atom and averaged over about 0.1 eV, is highest (1.68) at the upper end of that range. Within 1.5 eV of the Fermi level it is lowest (0.19) at +0.30 eV.", "The rest of the states lies in shells that aren't named, such as most elements' outer s, or in no orbital, as between the atoms. At the Fermi level it is so large that the named shells are a poor description. Most metals' empty p shells aren't projected on, so their neighbours' counts and shares take in part of that weight."]}, "run_times": {"this_property": ["Our DFT code, r²SCAN single point with density of states (8 atoms, 363 k-points, 2,646-point k-mesh for the density of states, spin-polarised): 23 s on 16 vCPUs (Intel Xeon)."]}}